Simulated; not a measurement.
{"formula": "LaNbO4", "space_group": "C2/c", "property": "point defect", "of": {"defect": "F on O's site", "site": ["O", "8f", 0.1497, 0.2949, 0.6602]}, "method": {"name": "r²SCAN supercell at one k-point, searched from several starting structures in PBEsol, relaxed in VASP, given its energies by single points in our DFT code, corrected for its size, and set against HSE06's band edges", "program": "VASP 6.6.1 for the supercells' structures, with our DFT code for their energies, our DFT code for the band edges and the permittivity, and pydefect 0.10.1 for the correction", "known_error": "Twenty donors' levels were 0.15 eV from measured ones on average, but the seven deeper than 0.1 eV were 0.4 off and the worst 1.4; formation energies were 0.5 eV off for Schottky and Frenkel pairs, nearly all in halides, and a like calculation of neutral oxygen vacancies was 0.8 eV off. All those tests but the oxygen vacancies' had VASP's energies for the supercells, and not our DFT code's. The cells weren't relaxed again in our DFT code, which would usually change the energies only slightly. A capture's relaxation and emission peak are more sensitive to that."}, "notes": ["Charges from +1 to −1 were calculated, in a supercell of 60 atoms whose images lie 10.3 Å apart. There, at one mean-value k-point, away from Γ, VASP relaxed nine defect structures with PBEsol, and then, with r²SCAN, the best at each charge that the defect held. A relaxation stops, often at its first step in the second functional, once it is predicted to gain under 4 meV more in the first or 8 meV in the second, and that gain is counted. One that runs out of steps may have up to 50 meV left. The size correction (after Kumagai and Oba) uses a static permittivity of 14 to 41 by axis. Of two sites it is on the one that is lowest at a charge of +1, by 0.17 eV in PBEsol. Its other charges were started only there, and on another site its levels may differ.", "The remaining notes are on the crystal's structure and ground state.", "In a wide-gap oxide of Ti, V, Nb, Ta, Mo or W, the gap in r²SCAN is typically 0 to 15% below the measured edge of absorption, by our tests."], "caution": "Some of these results are doubtful; see the notes after them.", "values": {"host_band_gap_eV": 5.37, "stable_charges": [1, 0, -1], "transition_levels": [{"charges": "+1/0", "above_valence_band_eV": 4.38, "below_conduction_band_eV": 0.99}, {"charges": "0/-1", "above_valence_band_eV": 4.81, "below_conduction_band_eV": 0.56}], "formation_energy_with_fermi_level_at_valence_band_top_eV": {"+1": -3.21, "0": 1.17, "-1": 5.98}, "formation_energy_with_fermi_level_in_mid_gap_eV": -0.52, "growth_for_these_energies": {"favours_the_defect": "most", "chemical_potentials_from_elements_at_0_K_eV": {"F": -4.42, "O": -3.69}, "in_equilibrium_with": ["solid LaF₃ from the Materials Project", "solid LaNb₃O₆ from our own calculations"]}, "unpaired_electrons": {"+1": 0, "0": 1, "-1": 0}, "capture_of_a_carrier": {"charge_before": 0, "captures": "hole", "zero_phonon_line_eV": 4.38, "relaxation_energy_eV": 0.96, "mean_phonon_energy_meV": 72, "huang_rhys_factor": 13.3, "classical_barrier_to_nonradiative_capture_eV": 3.03, "emission_peak_if_radiative_eV": 3.41, "emission_width_at_300_K_eV": 0.66}}, "structure": {"cell": {"a": 7.401, "b": 11.563, "c": 5.241, "beta": 131.53}, "sites": [["La", "4e", 0, 0.1287, 0.25], ["Nb", "4e", 0, 0.6069, 0.25], ["O", "8f", 0.1497, 0.2949, 0.6602], ["O", "8f", 0.2386, 0.4665, 0.179]], "relaxed_in": "r²SCAN", "starting_structure": "a measured one from the Crystallography Open Database"}, "ground_state": {"method": "r²SCAN", "program": "our DFT code", "energy_above_hull_meV_per_atom": 0, "magnetic_order": "none"}, "notes_on_the_results": {"notes": ["Aligned by the mean electrostatic potential, HSE06's valence-band top lies 0.69 eV below r²SCAN's, and its conduction-band bottom 0.39 eV above r²SCAN's, whose gap is 4.29 eV with the supercell's settings. Unless it is said below, a deep level stays put while those edges move, so its depth changes by that edge's shift.", "The formation energies and levels are from single points in our DFT code with r²SCAN, at the same k-point, on the structures that VASP relaxed: the perfect cell's and the defect's at charges of +1, 0 and −1. The elements' energies are our DFT code's too, as the chemical potentials are. The structures, the spins, the orbitals that decide which states count and the relaxation that follows a capture are VASP's. So are r²SCAN's own gap and band edges above, and the energy by which the perfect crystal traps a carrier, which therefore compares only roughly with the energies here.", "At a charge of +1, it has 1 Nb at 2.10 Å and 2 La at 2.56 Å, where O had 1 Nb at 1.85 Å and 2 La at 2.47 to 2.53 Å. At a charge of 0, with one unpaired electron and 84% of the atoms' spin on one Nb, it has 1 Nb at 2.15 Å and 2 La at 2.52 Å, where O had 1 Nb at 1.85 Å and 2 La at 2.47 to 2.53 Å. At a charge of −1, it has 1 Nb at 2.28 Å, 2 La at 2.50 to 2.66 Å and 1 O at 2.77 Å, where O had 1 Nb at 1.85 Å, 2 La at 2.47 to 2.53 Å and 1 O at 2.82 Å.", "At a charge of 0 the defect can capture a hole from the valence-band top, which frees 4.38 eV. The atoms then move, by 1.9 amu^½ Å in mass-weighted distance, and give 0.96 eV to phonons, so the emission peaks at 3.41 eV. Of that relaxation, 0.32 eV is the correction for the cell's size, mostly for the ions' polarisation beyond it. The motion and its forces are only those within the cell. By the forces that set off that motion, the phonons' mean energy is 72 meV, and so the Huang–Rhys factor is 13. That makes the band 0.62 eV wide at half its height in the cold, and 0.66 eV at 300 K. The two states' parabolas cross 3.0 eV up, which is the classical barrier to capture without light. Any error in HSE06's gap passes into these energies. Stiff modes rule the phonons' mean energy, so the Huang–Rhys factor is a lower bound. The hole is taken from its band's edge, though by this method it first traps itself in this crystal, by 0.47 eV, which would lower the zero-phonon line by as much. In our tests in GaN, this method's emission peaks were 0.15 to 0.9 eV too low.", "F₂ and O₂ are taken as no richer than at 1000 K and 1 bar, and all else is at 0 K. With the Fermi level less than 3.21 eV above the valence-band top its energy is below zero, so it would form until it had pushed the Fermi level back.", "By this method, the last electron at a charge of −1 is bound hardly more deeply, if at all, than one that traps itself in the perfect crystal, which gains 0.70 eV with its self-interaction avoided. So it may belong or pass to the host, and that charge may not be stable. Only the nearest neighbours are listed, so longer bonds may be left out. In such a compound of Nb, HSE06's gap may be too wide as well as too narrow, and the levels' depths err with it. The edges' error also passes into the formation energies of charged states, and of those with a shallow or localised carrier."]}, "run_times": {"this_property": ["Our DFT code, r²SCAN single point, 5 runs: from 9 s (12 atoms, 60 k-points) to 46 s (60 atoms, 1 k-point, spin-polarised) on 4 vCPUs, summing to 2.3 min.", "Our DFT code, HSE06 single point with band energies (12 atoms, 32 k-points, bands at 6 k-points): 83 s on 16 vCPUs (AMD EPYC).", "Our DFT code, r²SCAN single point with band energies (12 atoms, 128 k-points, bands at 4 k-points): 12 s on 4 vCPUs (AMD EPYC).", "Our DFT code, r²SCAN DFPT Γ-point phonons, permittivity and Born charges with their ground state (12 atoms, 60 k-points, further k-points of its own for the field's response): 13 s on 16 vCPUs (AMD EPYC).", "Our DFT code, r²SCAN DFPT Γ-point phonons with their ground state (12 atoms, 224 k-points): 48 s on 16 vCPUs (Intel Xeon).", "pydefect, finite-size charge corrections, 10 runs: 2 to 3 s each on 4 vCPUs (AMD EPYC), summing to 22 s.", "Its runs, timed or not, include those on the perfect crystal, and any on an element, but not those behind its hull of competing phases."]}}